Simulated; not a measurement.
{"formula": "In2AlAs3", "space_group": "I-4m2", "property": "point defect", "of": {"defect": "O on As's site", "site": ["As", "4f", 0, 0.5, 0.5742]}, "method": {"name": "r²SCAN+rVV10 supercell at one k-point, searched from several starting structures in PBEsol, corrected for its size, and set against HSE06's band edges", "program": "VASP 6.6.1, with our DFT code for the band edges and the permittivity, and pydefect 0.10.1 for the correction"}, "notes": ["Charges from +1 to −3 were calculated, in a supercell of 54 atoms whose images lie 12.6 Å apart. There, at one mean-value k-point, away from Γ, VASP relaxed 21 defect structures with PBEsol, and then, with r²SCAN+rVV10, the best at each charge that the defect held. A relaxation stops, often at its first step in the second functional, once it is predicted to gain under 4 meV more in the first or 8 meV in the second, and that gain is counted. One that runs out of steps may have up to 50 meV left. The size correction (after Kumagai and Oba) uses a static permittivity of 12.9 to 13.2 by axis. Of two sites it is on the one that is lowest at a charge of +1, by 0.74 eV in PBEsol. Its other charges were started only there, and on another site its levels may differ.", "O₂ is taken as no richer than at 1000 K and 1 bar, and all else is at 0 K.", "Only the nearest neighbours are listed, so longer bonds may be left out."], "caution": "Some of these results are doubtful; see the notes after them.", "values": {"host_band_gap_eV": 1.12, "stable_charges": [1, -1], "transition_levels": [{"charges": "+1/-1", "above_valence_band_eV": 0.64, "below_conduction_band_eV": 0.48}], "formation_energy_with_fermi_level_at_valence_band_top_eV": {"+1": 2.36, "0": 3.19, "-1": 3.64, "-2": 5.46}, "formation_energy_with_fermi_level_in_mid_gap_eV": 2.92, "growth_for_these_energies": {"favours_the_defect": "most", "chemical_potentials_from_elements_at_0_K_eV": {"O": -5.29, "As": -0.72}, "in_equilibrium_with": ["the phases into which the crystal would decompose, in its place", "elemental In", "solid InAs from the Materials Project", "solid InAlAs₂ from Alexandria", "solid Al₂O₃ from the Materials Project"]}, "capture_of_a_carrier": {"charge_before": 0, "captures": "electron", "zero_phonon_line_eV": 0.67, "relaxation_energy_eV": 0.61, "mean_phonon_energy_meV": 21, "huang_rhys_factor": 29.5, "classical_barrier_to_nonradiative_capture_eV": 0.0, "emission_peak_if_radiative_eV": null, "emission_width_at_300_K_eV": null}}, "structure": {"cell": {"a": 4.196, "c": 17.837}, "sites": [["In", "4e", 0, 0, 0.3374], ["Al", "2a", 0, 0, 0], ["As", "2c", 0, 0.5, 0.25], ["As", "4f", 0, 0.5, 0.5742]], "relaxed_in": "r²SCAN+rVV10", "starting_structure": "a calculated one, made by putting other elements into a structure from the Materials Project or the Crystallography Open Database and relaxing it with the learned potential PET-OMat"}, "ground_state": {"method": "r²SCAN+rVV10", "program": "our DFT code", "energy_above_hull_meV_per_atom": 13, "magnetic_order": "none"}, "notes_on_the_results": {"notes": ["Aligned by the mean electrostatic potential, HSE06's valence-band top lies 0.17 eV below r²SCAN+rVV10's, and its conduction-band bottom 0.12 eV above r²SCAN+rVV10's, whose gap is 0.83 eV with the supercell's settings. Unless it is said below, a deep level stays put while those edges move, so its depth changes by that edge's shift.", "The level (+1/−1) takes more than one electron at once (negative U), and there the charge 0 lies 0.19 eV higher.", "At a charge of +1, it has 2 Al at 1.78 Å, where As had 2 Al at 2.48 Å and 2 In at 2.62 Å (of which 2 In are now 3.40 to 3.53 Å away), and lies 0.6 Å off the site. At a charge of −1, it has 2 Al at 1.76 Å, where As had 2 Al at 2.48 Å and 2 In at 2.62 Å (of which 2 In are now 2.99 to 3.03 Å away), and lies 1.0 Å off the site.", "These energies put the crystal 13 meV per atom above its competing phases of other formulas, which is within the functional's error, so it is taken as level with them, which narrows the chemical potentials' range or fixes them.", "At a charge of 0 the defect can capture an electron from the conduction-band bottom, which frees 0.67 eV. The atoms then move, by 7.4 amu^½ Å in mass-weighted distance, and give 0.61 eV to phonons, so the emission peaks at 0.05 eV. Of that relaxation, 0.04 eV is the correction for the cell's size, mostly for the ions' polarisation beyond it. The motion and its forces are only those within the cell. By the forces that set off that motion, the phonons' mean energy is 21 meV, and so the Huang–Rhys factor is 29. That makes the band 0.27 eV wide at half its height in the cold, and 0.43 eV at 300 K. The two states' parabolas cross 0.00 eV up, which is the classical barrier to capture without light. Any error in HSE06's gap passes into these energies. This capture is at the level (0/−1), 0.45 eV above the valence-band top and 0.67 eV below the conduction-band bottom. That isn't among the levels above, since the state at a charge of 0 misses being stable by 0.19 eV where it comes nearest. In that state, with one unpaired electron and 53% of the atoms' spin on two In and one O, it has 2 Al at 1.81 Å, where As had 2 Al at 2.48 Å and 2 In at 2.62 Å (of which 2 In are now 2.95 to 2.98 Å away), and lies 0.6 Å off the site. Stiff modes rule the phonons' mean energy, so the Huang–Rhys factor is a lower bound. By these energies so much of what the capture frees goes to phonons that it would hardly give light, so its peak and width are only for information. In our tests in GaN, this method's emission peaks were 0.15 to 0.9 eV too low.", "These further numbers aren't settled. At a charge of 0 the search for a trapped electron found one that is bound by 0.38 eV, but only 23% of it lies on its leading atom. The distortion that traps the electron costs 0.47 eV, so that its light would peak at 0.27 eV.", "With the Fermi level at the valence-band top, the formation energy is 7.11 eV at a charge of −3. By these runs that charge is never stable, and in a larger cell the defect may not keep it.", "The remaining notes are on the crystal's structure and ground state.", "At its size, the gap in r²SCAN+rVV10 is typically 20 to 40% too narrow, by our tests, and can be under half the real one."], "on_the_method": {"known_error": "Twenty donors' levels were 0.15 eV from measured ones on average, but the seven deeper than 0.1 eV were 0.4 off and the worst 1.4; formation energies were 0.5 eV off for Schottky and Frenkel pairs, nearly all in halides, and a like calculation of neutral oxygen vacancies was 0.8 eV off."}}, "run_times": {"this_property": ["Our DFT code, r²SCAN single point, 2 runs (6 atoms): 9 s (243 k-points) and 10 s (64 k-points) on 4 vCPUs (AMD EPYC).", "Our DFT code, r²SCAN single point with band energies, 2 runs (6 atoms, 144 k-points): 7 s (bands at 3 k-points) and 16 s (bands at 87 k-points) on 4 vCPUs (AMD EPYC).", "Our DFT code, HSE06 single point (6 atoms, 147 k-points): 22 s on 16 vCPUs (AMD EPYC 9R45).", "Our DFT code, r²SCAN single point with band energies (6 atoms, 147 k-points, bands at 4 k-points): 6 s on 4 vCPUs (AMD EPYC 9R45).", "Our DFT code, r²SCAN DFPT Γ-point phonons, permittivity and Born charges with their ground state (6 atoms, 144 k-points, 576-point k-mesh for the density and further k-points of its own for the field's response): 3.1 min on 4 vCPUs (Intel Xeon 6975P-C).", "pydefect, finite-size charge corrections, 31 runs: 2 to 3 s each on 4 vCPUs, summing to 79 s.", "Its runs, timed or not, include those on the perfect crystal, and any on an element, but not those behind its hull of competing phases."]}}